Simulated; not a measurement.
{"fragment": "BO", "formula": "BO", "face": "IrAl(110)", "about": "Part of a survey of atoms and small clusters of C, B, Si and P, some with N or O, which a precursor or co-reactant might leave in the thermal atomic layer deposition of IrAl on itself. The slab was cut from the crystal at rev-vdW-DF2's lattice (a = 3.006 Å), and is 6.5 Å thick, with its lowest 50% of atoms held and Al and Ir outermost. In rev-vdW-DF2 it had the lowest surface energy, by only 1 to 3%, of 8 endings of 5 low-index faces that aren't polar, each in its smallest cell, at chemical potentials midway between those of the film's equilibria with its two neighbouring solids. In rev-vdW-DF2's tests of this slab with Cl, CO and an adatom, a finer k-mesh than the energies' moved an energy of adsorption by up to 0.04 eV (2.2%), a wider cell (where the site was the same) by 0.02 eV (1.0%), and more held layers by 0.08 eV (4.1%), where the percentages are of those energies' mean size.", "method": "Plane-wave PAW DFT. rev-vdW-DF2 made the structures and vibrations, from starts that learned potentials proposed, and r²SCAN+rVV10, optB88-vdW and RPBE are single points on those structures. optB88-vdW is close kin to rev-vdW-DF2, so their agreement shows little, and RPBE has no dispersion, so it binds large fragments too weakly. A star marks what is adsorbed. Each fragment is alone in its cell on a clean face, where a film that grows is crowded and rough. Energies are electronic, with no zero-point energy unless they say so. The slab is Al32Ir32, with its lowest 32 atoms held, in a cell of 1.02 nm² by 22.5 Å, with a dipole correction. Its k-mesh is 2×2 shifted for structures and 3×3 for energies, which are extrapolated from a Gaussian smearing of 0.2 eV. Each energy had a search for lower electronic states. rev-vdW-DF2's also tested for a magnet, and the other methods have spin only where it found one. Free molecules and solids were relaxed in rev-vdW-DF2 too, in cells and meshes of their own, and each method has one cutoff for them and the slab. Atoms count as bonded within 1.22 times the sum of their covalent radii plus 0.1 Å, and hollows of different stacking aren't told apart. Wavenumbers are with the slab held still, so by the reduced mass the stretch of a bond to one of its atoms is too low, by up to about half where that atom is much the lighter.", "search": "The learned potential PET-MAD relaxed 40 starts, which were made by docking it at random sites. It then tried 16 changes to the lowest. Another learned potential relaxed 48 more starts. DFT relaxed 5 of the proposed structures.", "known_errors": ["Against 9 binding energies of H, O and small molecules on Ru, Rh and Ir, derived from measurements, the mean absolute error was 0.33 eV (29% of the mean size) in rev-vdW-DF2, 0.49 (43%) in r²SCAN+rVV10, 0.33 (29%) in optB88-vdW and 0.29 (25%) in RPBE. In rev-vdW-DF2, all of them were too strong. RPBE's error is mostly that of NH₃ and two alkanes, which it binds too weakly or not at all. In rev-vdW-DF2, 7 differences between them of over 0.2 eV (0.61 on average) were 25% off, and 100% had the right sign. So rev-vdW-DF2 missed our pass mark (0.2 eV and 25%, with differences under 50% off and 85% right in sign). Trends between faces are barely tested. No measured case had a halogen, a precursor or a large ligand, or was on Mo or a compound.", "No measured case had B, Si, P, a bare cluster or a C–C scission, and the error in an energy of formation grows with each atom.", "A random 75 early fragments were searched again, about three times as hard and from another seed. In rev-vdW-DF2 that found a state over 0.1 eV lower (3% of a mean formation energy) in 6 of them, by at most 0.8 eV. The larger ones among them had had about 50 to 65 starts on PET-MAD, where later ones have 112."], "formation_energy_eV": {"reaction": "BH3(g) + H2O(g) → BO* + 2.5 H2(g)", "rev-vdW-DF2": -2.32, "r²SCAN+rVV10": -2.38, "optB88-vdW": -2.35, "RPBE": -1.83, "range": "0.55 eV, 25% of their mean size (0.06 eV without RPBE)", "signs": "agree"}, "in_rev-vdW-DF2": {"bonded": "B to 1 Al and 1 Ir; O to 1 Al", "bonds_to_the_slab_Å": {"B1–Ir(s)": [1.96], "B1–Al(s)": [2.25], "O2–Al(s)": [1.98]}, "own_bonds_Å": {"B1–O2": 1.27}, "bader_charge_e": -0.46, "bader_charges_e": {"B1": 1.13, "O2": -1.59}, "work_function_eV": {"clean": 5.22, "with_it": 5.36}, "d_band_centre_of_the_bonded_atoms_when_clean_eV": -1.69, "largest_move_of_a_slab_atom_Å": 0.37, "poses_and_their_eV_above_it_on_the_structures_mesh": [["B to 1 Al and 2 Ir; O to 1 Al", -0.05], ["B to 1 Al and 1 Ir; O to 1 Al", 0.0], ["B to 1 Ir", 0.11]], "structure_Å": "B1 0.00 0.00 1.55; O2 1.13 -0.02 2.14; Al(s) 1.88 -0.08 0.31; Ir(s) -0.98 -0.01 -0.14"}, "run_times": ["a search for a fragment's poses with the learned potential PET-MAD (66 atoms): 92 s on 16 vCPUs (AMD EPYC).", "relaxations with a learned potential, and not DFT (66 atoms): 6 s on one shared H100.", "rev-vdW-DF2 relaxation of a slab, 6 runs (64 to 66 atoms): 18 to 130 s each on 16 vCPUs (AMD EPYC, Intel Xeon).", "rev-vdW-DF2 single point on a slab, with a search for lower electronic states, 4 runs (64 to 66 atoms): 18 to 489 s each on 16 vCPUs (AMD EPYC, Intel Xeon).", "r²SCAN+rVV10 single point on a slab, with a search for lower electronic states, 2 runs (64 to 66 atoms): 67 to 132 s each on 16 vCPUs (AMD EPYC, Intel Xeon).", "optB88-vdW single point on a slab, with a search for lower electronic states, 2 runs (64 to 66 atoms): 24 to 86 s each on 16 vCPUs (AMD EPYC, Intel Xeon).", "RPBE single point on a slab, with a search for lower electronic states, 2 runs (64 to 66 atoms): 18 to 42 s each on 16 vCPUs (AMD EPYC, Intel Xeon).", "rev-vdW-DF2 force constants of an adsorbate by finite differences in the DFT code (66 atoms): 93 s on 16 vCPUs (Intel Xeon)."]}